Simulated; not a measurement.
{"formula": "Fe4Pd5Pt2", "space_group": "C2/m", "property": "magnetocrystalline anisotropy and orbital moments", "method": {"name": "r²SCAN with spin–orbit coupling, in the projected form, by second variation, summed by tetrahedra, without the spins' canting", "program": "dft", "known_error": "On 20 ferromagnetic metals in our tests, given their measured structures and orders, it had the measured easy direction for 16 and the anisotropy constant within a factor of two for 10, but another order can reverse its sign. r²SCAN has no unique form for spins that can tilt. On 60 random magnets with small cells, in the DFT code but with smearing, older PAW data and coarser k-meshes, the spin–orbit part in its multicollinear form, which we trust less, differed from the projected form's by a median of 21%, and had the other sign for 6."}, "notes": ["The anisotropy field is 2K/M, the magnetic hardness is √(K/μ₀M²), and the bound on the energy product is for a coercivity as large as that field.", "With so heavy an element, second variation can be a third off a self-consistent result.", "The anisotropy is for 0 K, and includes the dipolar energy. We haven't tested the orbital moments against measurements.", "An element's sites are numbered as they come in the structure.", "The remaining notes are on the crystal's structure and ground state.", "r²SCAN puts the magnetic metals Cr, Fe and Co too low in energy beside many of their compounds, so one that has been made can seem unstable, most of all where that element is among its competing phases.", "r²SCAN can give a metal moments that are too large, or that the real one lacks, and can choose the wrong order."], "values": {"anisotropy_constant_MJ_per_m3": 0.36, "anisotropy_energy_meV_per_magnetic_atom": 0.087, "easy_axis": "b", "hard_axis": "[0.78 0 1]", "direction_is_clear_of_the_k_point_error": true, "anisotropy_field_T": 0.78, "magnetic_hardness_parameter": 0.59, "bound_on_the_energy_product_kJ_per_m3": 257, "spin_magnetisation_T": 1.14, "orbital_moments_μB": {"spins along b": {"Fe1": 0.066, "Fe2": 0.065, "Pd1": 0.028, "Pd2": 0.029, "Pd3": 0.015, "Pt": 0.111}, "spins along [1 0 −0.58]": {"Fe1": 0.059, "Fe2": 0.057, "Pd1": 0.033, "Pd2": 0.027, "Pd3": 0.021, "Pt": 0.109}}}, "structure": {"cell": {"a": 8.714, "b": 3.933, "c": 9.308, "beta": 101.16}, "sites": [["Fe", "4i", 0.1957, 0, 0.2762], ["Fe", "4i", 0.4424, 0, 0.177], ["Pd", "2a", 0, 0, 0], ["Pd", "4i", 0.2839, 0, 0.9041], ["Pd", "4i", 0.3597, 0, 0.5527], ["Pt", "4i", 0.0777, 0, 0.6474]], "relaxed_in": "r²SCAN", "starting_structure": "a calculated one from the Alexandria database"}, "ground_state": {"method": "r²SCAN", "program": "dft", "energy_above_hull_meV_per_atom": 34, "magnetic_order": "ferromagnetic"}, "notes_on_the_results": {"notes": ["Spin–orbit coupling is added to the collinear state by second variation. In r²SCAN the spin moments within atomic spheres are Fe1 3.34, Fe2 3.34, Pd1 0.28, Pd2 0.35, Pd3 0.26, Pt 0.42 μB. The magnetic atoms are taken to be those of Fe1 and Fe2.", "The easiest direction is b. Spins along [1 0 −0.58] cost 0.087 meV per magnetic atom more, and along [0.78 0 1], the hardest, 0.586. The barrier between the first two is K = 0.355 MJ/m³, to within about 0.068 from the k-points and how they are summed.", "In meV per magnetic atom, the energy along [1 0 −0.58] less that along b is made of +0.142 from spin–orbit coupling in second variation with smearing, −0.033 from removing the smearing and −0.022 from the dipolar fields between the atoms (without a sample's shape). Half the change in each element's spin–orbit energy is Fe +0.161, Pd +0.089, Pt −0.104. That splits what two elements cause together equally between them, and would add up to the first part if second order were exact.", "Orbital moments are means over a site's atoms, projected on orthogonalised (Löwdin) atomic orbitals, in second variation, and positive where parallel to the atom's spin.", "The dipolar part is summed over the spin density of the run without spin–orbit coupling. It leaves out each atom's field on itself, taking an atom to be all the points that lie nearest to it. With touching spheres as the atoms, it would be −0.021 meV per magnetic atom, in place of −0.022.", "In its projected form, r²SCAN sees the spin density only along the direction that is being tested, so a tilt of the spins away from that direction has no exchange field. Symmetry lets the spins cant when they lie along some of these directions. The projected form leaves out the energy of that canting, which can exceed the whole anisotropy, and reverse its sign.", "The finest k-mesh has 7,776 points. The directions' energies are summed on it by tetrahedra, which have no smearing but converge more slowly with the k-mesh. The density, the spin and orbital moments and the elements' shares have a Gaussian smearing of 0.1 eV. The PAW data and the cutoff, of 627 eV, are the defaults of the DFT code."]}, "run_times": {"this_property": ["r²SCAN single point (11 atoms, 288 k-points, spin-polarised): 74 s on 8 vCPUs (Intel Xeon).", "NumPy and SciPy, dipolar sum over the spin density: 11 s on 8 vCPUs (Intel Xeon).", "r²SCAN single point with force-theorem magnetic anisotropy, continued from the converged state, 2 runs (11 atoms, 288 k-points, spin-polarised): 13 min (2,304-point k-mesh for the non-self-consistent bands) and 36 min (7,776-point k-mesh for the non-self-consistent bands) on 8 vCPUs (Intel Xeon).", "Together these used 6.8 vCPU-hours."]}}